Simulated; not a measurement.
{"material": "β-Al₀.₇₅In₀.₂₅GaO₃/β-AlGaO₃ on β-AlGaO₃(−201)", "family": "junctions of β-Ga₂O₃'s alloys", "design": {"substrate": "beta-AlGaO3", "face": "-201", "first": "beta-Al0.75In0.25GaO3", "second": "beta-AlGaO3"}, "junction": "β-Al₀.₇₅In₀.₂₅GaO₃/β-AlGaO₃ on β-AlGaO₃(−201)", "structure": "β-gallia", "substrate": "β-AlGaO₃", "face": "(−201)", "method": {"program": "dft", "version": "0.2.0 for most permittivities and relaxations of superlattices", "settings": "PAW at 520 eV. Each layer is relaxed in r²SCAN as a strained bulk crystal. Its band edges are those of a dielectric-dependent hybrid, which is PBE0 with its share of exact exchange set once to the inverse of the layer's electronic permittivity in r²SCAN. r²SCAN adds the shifts from a finer k-mesh and from spin–orbit coupling. The potentials at the atoms of an r²SCAN superlattice line up the two layers, whose middles are held while the interfaces relax, and the barriers are the mean of its two interfaces'."}, "check_against_measurements": {"summary": "The barrier for electrons was compared with 10 measured junctions of β-(Al,Ga)₂O₃ on β-Ga₂O₃ (Bhuiyan et al., 2020, 2021 and 2023; Wakabayashi et al., 2018), each a valence offset from photoemission plus measured gaps, with up to 52% Al, which was rounded to eighths. Its mean error was 0.07 eV in a value and 0.12 eV in a change between two junctions, but nine of the ten come from one laboratory and are uncertain by 0.15 to 0.2 eV, and four are on (100), which isn't offered here since its calculated value depends by up to 0.2 eV on where the alloy's cell is cut. The barrier for holes, on which the type of alignment rests, failed its check, and the face's effect, alloys with In or more Al, other substrates and the gaps are unchecked.", "properties": {"barrier for electrons": {"bar": "met", "least_change_taken_as_resolved": "0.2 eV"}}, "failed": {"barrier for holes": "an error in a change of 0.133 eV, against a bar of 0.06 and 0.125 for predicting no change"}}, "warnings": "An alloy is one small ordered cell, the interfaces are undoped, and the atoms don't vibrate. Whether a layer could be grown, or would relax its strain, separate or take another structure, is untested.", "definitions": "The barrier for electrons is the second layer's conduction edge less the first's, and that for holes is the first's valence edge less the second's. Of the four methods, the last is the result, and the only one that the check against measurements speaks of. The substrate only sets the lattice in the plane. Strain is positive under tension, against a lattice that in an alloy is interpolated linearly between calculated ones.", "barriers_from_the_first_layer_into_the_second_eV": {"r²SCAN": {"electrons": 0.321, "holes": 0.223}, "HSE06": {"electrons": 0.329, "holes": 0.23}, "dielectric-dependent hybrid": {"electrons": 0.383, "holes": 0.315}, "that hybrid with spin–orbit coupling": {"electrons": 0.382, "holes": 0.315}}, "calculated_alignment": "straddling (type I)", "layers": [{"material": "β-Al₀.₇₅In₀.₂₅GaO₃", "is_an_ordered_model_of_an_alloy": true, "strains_along_the_cell_vectors_in_the_plane_percent": [-2.21, -2.07], "principal_strains_in_the_plane_percent": [-2.21, -2.07], "strain_along_the_growth_percent": 1.68, "mean_bonds_A": {"In–O": 2.12, "Al–O": 1.931, "Ga–O in tetrahedra": 1.838}, "electronic_permittivity_r2scan": 3.49, "share_of_exact_exchange": 0.287, "orbitals_of_the_edges_r2scan": {"valence": {"O 2p": 0.978, "Ga 4p": 0.006}, "conduction": {"O 2s": 0.294, "O 2p": 0.078, "In 5s": 0.152, "Al 3s": 0.115, "Ga 4s": 0.34, "Ga 4p": 0.013}}, "gap_eV": {"r²SCAN": 3.407, "HSE06": 4.524, "dielectric-dependent hybrid": 5.637, "that hybrid with spin–orbit coupling": 5.637}, "structure_before_relaxing_A": {"symbols": ["O", "O", "O", "O", "O", "O", "O", "O", "O", "O", "O", "O", "In", "Al", "Al", "Al", "Ga", "Ga", "Ga", "Ga"], "cell": [[14.462054, 0.0, 0.0], [0.0, 2.974, 0.0], [3.46436, 0.0, 4.733283]], "positions": [[3.253701, 0.0, 1.027122], [10.484729, 1.487, 1.027122], [12.837974, 0.0, 1.041322], [5.606947, 1.487, 1.041322], [8.091234, 0.0, 1.25432], [15.322261, 1.487, 1.25432], [9.83518, 0.0, 3.478963], [2.604153, 1.487, 3.478963], [5.08844, 0.0, 3.691961], [12.319467, 1.487, 3.691961], [14.672713, 0.0, 3.706161], [7.441685, 1.487, 3.706161], [4.937885, 0.0, 0.0284], [12.168912, 1.487, 0.0284], [12.988529, 0.0, 4.704883], [5.757502, 1.487, 4.704883], [14.494248, 0.0, 1.822314], [7.263221, 1.487, 1.822314], [3.432166, 0.0, 2.910969], [10.663193, 1.487, 2.910969]]}, "structure_after_relaxing_A": {"symbols": ["O", "O", "O", "O", "O", "O", "O", "O", "O", "O", "O", "O", "In", "Al", "Al", "Al", "Ga", "Ga", "Ga", "Ga"], "cell": [[14.462054, 0.0, 0.0], [0.0, 2.974, 0.0], [3.412772, 0.0, 4.75095]], "positions": [[3.068443, 0.0, 1.062362], [10.508274, 1.487, 0.931344], [12.751004, -0.0, 1.016821], [5.637049, 1.487, 1.281358], [8.189372, -0.0, 1.191985], [15.246689, 1.487, 1.262158], [9.961295, -0.0, 3.361619], [2.487858, 1.487, 3.539039], [4.941634, 0.0, 3.831915], [12.396465, 1.487, 3.722795], [14.647008, 0.0, 3.737287], [7.255898, 1.487, 3.698092], [4.980725, 0.0, 0.007323], [12.155479, 1.487, -0.030349], [13.007369, 0.0, 4.71681], [5.576362, 1.487, 4.775772], [14.389852, 0.0, 1.870906], [7.346607, 1.487, 1.854004], [3.355443, 0.0, 2.914357], [10.845436, 1.487, 2.763905]]}}, {"material": "β-AlGaO₃", "is_an_ordered_model_of_an_alloy": true, "strains_along_the_cell_vectors_in_the_plane_percent": [0.0, 0.0], "principal_strains_in_the_plane_percent": [0.0, 0.0], "strain_along_the_growth_percent": -0.14, "mean_bonds_A": {"Al–O": 1.932, "Ga–O in tetrahedra": 1.842}, "electronic_permittivity_r2scan": 3.34, "share_of_exact_exchange": 0.299, "orbitals_of_the_edges_r2scan": {"valence": {"O 2p": 0.981, "Ga 4p": 0.007}, "conduction": {"O 2s": 0.309, "O 2p": 0.058, "Al 3s": 0.198, "Ga 4s": 0.426, "Ga 4p": 0.007}}, "gap_eV": {"r²SCAN": 3.95, "HSE06": 5.083, "dielectric-dependent hybrid": 6.335, "that hybrid with spin–orbit coupling": 6.335}, "structure_before_relaxing_A": {"symbols": ["O", "O", "O", "O", "O", "O", "O", "O", "O", "O", "O", "O", "Al", "Al", "Al", "Al", "Ga", "Ga", "Ga", "Ga"], "cell": [[14.462054, 0.0, 0.0], [0.0, 2.974, 0.0], [3.370981, 0.0, 4.613706]], "positions": [[3.233438, 0.0, 1.001174], [10.464465, 1.487, 1.001174], [12.817431, 0.0, 1.015015], [5.586404, 1.487, 1.015015], [8.066489, 0.0, 1.222632], [15.297516, 1.487, 1.222632], [9.766546, 0.0, 3.391074], [2.535519, 1.487, 3.391074], [5.015604, 0.0, 3.598691], [12.246631, 1.487, 3.598691], [14.599597, 0.0, 3.612532], [7.36857, 1.487, 3.612532], [4.937324, 0.0, 0.027682], [12.168351, 1.487, 0.027682], [12.895711, 0.0, 4.586024], [5.664684, 1.487, 4.586024], [14.458297, 0.0, 1.776277], [7.22727, 1.487, 1.776277], [3.374738, 0.0, 2.837429], [10.605765, 1.487, 2.837429]]}, "structure_after_relaxing_A": {"symbols": ["O", "O", "O", "O", "O", "O", "O", "O", "O", "O", "O", "O", "Al", "Al", "Al", "Al", "Ga", "Ga", "Ga", "Ga"], "cell": [[14.462054, 0.0, 0.0], [0.0, 2.974, 0.0], [3.391193, 0.0, 4.607455]], "positions": [[3.250216, -0.0, 0.974133], [10.481243, 1.487, 0.974133], [12.80004, -0.0, 0.975283], [5.569013, 1.487, 0.975283], [8.118379, -0.0, 1.18213], [15.349406, 1.487, 1.18213], [9.734869, 0.0, 3.425325], [2.503841, 1.487, 3.425325], [5.053207, -0.0, 3.632172], [12.284234, 1.487, 3.632172], [14.603032, -0.0, 3.633322], [7.372004, 1.487, 3.633322], [4.919969, -0.0, 0.009762], [12.150996, 1.487, 0.009762], [12.933278, -0.0, 4.597693], [5.702251, 1.487, 4.597693], [14.450998, -0.0, 1.769082], [7.21997, 1.487, 1.769082], [3.40225, -0.0, 2.838372], [10.633277, 1.487, 2.838372]]}}], "superlattice": {"thicknesses_A": {"β-Al₀.₇₅In₀.₂₅GaO₃": 14.3, "β-AlGaO₃": 13.8}, "atoms_held": [1, 4, 7, 10, 13, 16, 19, 22, 25, 28, 31, 34, 37, 40, 43, 46, 49, 52, 55, 58, 61, 64, 67, 70, 73, 76, 79, 82, 85, 88, 91, 94, 97, 100, 103, 106, 109, 112, 115, 118], "structure_before_relaxing_A": {"symbols": ["O", "O", "O", "O", "O", "O", "O", "O", "O", "O", "O", "O", "O", "O", "O", "O", "O", "O", "O", "O", "O", "O", "O", "O", "O", "O", "O", "O", "O", "O", "O", "O", "O", "O", "O", "O", "In", "In", "In", "Al", "Al", "Al", "Al", "Al", "Al", "Al", "Al", "Al", "Ga", "Ga", "Ga", "Ga", "Ga", "Ga", "Ga", "Ga", "Ga", "Ga", "Ga", "Ga", "O", "O", "O", "O", "O", "O", "O", "O", "O", "O", "O", "O", "O", "O", "O", "O", "O", "O", "O", "O", "O", "O", "O", "O", "O", "O", "O", "O", "O", "O", "O", "O", "O", "O", "O", "O", "Al", "Al", "Al", "Al", "Al", "Al", "Al", "Al", "Al", "Al", "Al", "Al", "Ga", "Ga", "Ga", "Ga", "Ga", "Ga", "Ga", "Ga", "Ga", "Ga", "Ga", "Ga"], "cell": [[14.462054, 0.0, 0.0], [0.0, 2.974, 0.0], [5.949841, 0.0, 28.075215]], "positions": [[3.068443, 0.0, 1.062362], [6.481215, 0.0, 5.813312], [9.893987, 0.0, 10.564262], [10.508274, 1.487, 0.931344], [13.921046, 1.487, 5.682294], [2.871764, 1.487, 10.433244], [12.751004, 0.0, 1.016821], [1.701722, 0.0, 5.767771], [5.114494, 0.0, 10.518721], [5.637049, 1.487, 1.281358], [9.049821, 1.487, 6.032308], [12.462593, 1.487, 10.783258], [8.189372, 0.0, 1.191985], [11.602144, 0.0, 5.942935], [15.014916, 0.0, 10.693885], [0.784635, 1.487, 1.262158], [4.197407, 1.487, 6.013108], [7.610179, 1.487, 10.764058], [9.961295, 0.0, 3.361619], [13.374067, 0.0, 8.112569], [16.786839, 0.0, 12.863519], [2.487858, 1.487, 3.539039], [5.90063, 1.487, 8.289989], [9.313402, 1.487, 13.040939], [4.941634, 0.0, 3.831915], [8.354406, 0.0, 8.582865], [11.767178, 0.0, 13.333815], [12.396465, 1.487, 3.722795], [15.809237, 1.487, 8.473745], [4.759955, 1.487, 13.224695], [14.647008, 0.0, 3.737287], [3.597726, 0.0, 8.488237], [7.010498, 0.0, 13.239187], [7.255898, 1.487, 3.698092], [10.66867, 1.487, 8.449042], [14.081442, 1.487, 13.199992], [4.980725, 0.0, 0.007323], [8.393497, 0.0, 4.758273], [11.806269, 0.0, 9.509223], [18.10532, 1.487, 28.044866], [1.106197, 1.487, 4.720601], [4.518969, 1.487, 9.471551], [13.007369, 0.0, 4.71681], [16.420141, 0.0, 9.46776], [5.370859, 0.0, 14.21871], [5.576362, 1.487, 4.775772], [8.989134, 1.487, 9.526722], [12.401906, 1.487, 14.277672], [14.389852, 0.0, 1.870906], [3.34057, 0.0, 6.621856], [6.753342, 0.0, 11.372806], [7.346607, 1.487, 1.854004], [10.759379, 1.487, 6.604954], [14.172151, 1.487, 11.355904], [3.355443, 0.0, 2.914357], [6.768215, 0.0, 7.665307], [10.180987, 0.0, 12.416257], [10.845436, 1.487, 2.763905], [14.258208, 1.487, 7.514855], [3.208926, 1.487, 12.265805], [13.488532, 0.0, 15.226983], [16.879725, 0.0, 19.834438], [5.808864, 0.0, 24.441893], [6.257505, 1.487, 15.226983], [9.648698, 1.487, 19.834438], [13.039891, 1.487, 24.441893], [8.576302, 0.0, 15.228133], [11.967495, 0.0, 19.835588], [15.358688, 0.0, 24.443043], [15.807329, 1.487, 15.228133], [4.736468, 1.487, 19.835588], [8.127661, 1.487, 24.443043], [3.894641, 0.0, 15.43498], [7.285834, 0.0, 20.042435], [10.677027, 0.0, 24.64989], [11.125668, 1.487, 15.43498], [14.516861, 1.487, 20.042435], [17.908054, 1.487, 24.64989], [5.511131, 0.0, 17.678175], [8.902324, 0.0, 22.28563], [12.293517, 0.0, 26.893085], [12.742157, 1.487, 17.678175], [16.13335, 1.487, 22.28563], [19.524543, 1.487, 26.893085], [15.291523, 0.0, 17.885022], [18.682716, 0.0, 22.492477], [7.611855, 0.0, 27.099932], [8.060496, 1.487, 17.885022], [11.451689, 1.487, 22.492477], [14.842882, 1.487, 27.099932], [10.379294, 0.0, 17.886172], [13.770487, 0.0, 22.493627], [17.16168, 0.0, 27.101082], [17.61032, 1.487, 17.886172], [6.539459, 1.487, 22.493627], [9.930652, 1.487, 27.101082], [15.158285, 0.0, 14.262612], [4.087424, 0.0, 18.870067], [7.478617, 0.0, 23.477522], [7.927258, 1.487, 14.262612], [11.318451, 1.487, 18.870067], [14.709644, 1.487, 23.477522], [8.70954, 0.0, 18.850543], [12.100733, 0.0, 23.457998], [15.491926, 0.0, 28.065453], [15.940567, 1.487, 18.850543], [19.33176, 1.487, 23.457998], [8.260899, 1.487, 28.065453], [10.22726, 0.0, 16.021932], [13.618453, 0.0, 20.629387], [17.009646, 0.0, 25.236842], [17.458286, 1.487, 16.021932], [6.387425, 1.487, 20.629387], [9.778618, 1.487, 25.236842], [13.640566, 0.0, 17.091222], [17.031759, 0.0, 21.698677], [5.960898, 0.0, 26.306132], [6.409539, 1.487, 17.091222], [9.800732, 1.487, 21.698677], [13.191925, 1.487, 26.306132]]}, "structure_after_relaxing_A": {"symbols": ["O", "O", "O", "O", "O", "O", "O", "O", "O", "O", "O", "O", "O", "O", "O", "O", "O", "O", "O", "O", "O", "O", "O", "O", "O", "O", "O", "O", "O", "O", "O", "O", "O", "O", "O", "O", "In", "In", "In", "Al", "Al", "Al", "Al", "Al", "Al", "Al", "Al", "Al", "Ga", "Ga", "Ga", "Ga", "Ga", "Ga", "Ga", "Ga", "Ga", "Ga", "Ga", "Ga", "O", "O", "O", "O", "O", "O", "O", "O", "O", "O", "O", "O", "O", "O", "O", "O", "O", "O", "O", "O", "O", "O", "O", "O", "O", "O", "O", "O", "O", "O", "O", "O", "O", "O", "O", "O", "Al", "Al", "Al", "Al", "Al", "Al", "Al", "Al", "Al", "Al", "Al", "Al", "Ga", "Ga", "Ga", "Ga", "Ga", "Ga", "Ga", "Ga", "Ga", "Ga", "Ga", "Ga"], "cell": [[14.462054, 0.0, 0.0], [0.0, 2.974, 0.0], [5.949841, 0.0, 28.075215]], "positions": [[3.063882, 0.0, 1.097934], [6.481215, 0.0, 5.813312], [9.905616, 0.0, 10.564944], [10.537506, 1.487, 0.970928], [13.921046, 1.487, 5.682294], [2.861407, 1.487, 10.482965], [12.776411, 0.0, 1.040357], [1.701722, 0.0, 5.767771], [5.133138, -0.0, 10.49549], [5.626012, 1.487, 1.295545], [9.049821, 1.487, 6.032308], [12.496398, 1.487, 10.795041], [8.205665, 0.0, 1.234029], [11.602144, 0.0, 5.942935], [15.013393, -0.0, 10.682381], [0.788056, 1.487, 1.271794], [4.197407, 1.487, 6.013108], [7.622093, 1.487, 10.772868], [9.974657, 0.0, 3.387377], [13.374067, 0.0, 8.112569], [16.574628, -0.0, 12.970988], [2.488242, 1.487, 3.546997], [5.90063, 1.487, 8.289989], [9.320538, 1.487, 13.037202], [4.952537, 0.0, 3.841451], [8.354406, 0.0, 8.582865], [11.845291, 0.0, 13.268237], [12.41649, 1.487, 3.72914], [15.809237, 1.487, 8.473745], [4.64773, 1.487, 13.217282], [14.656173, 0.0, 3.748471], [3.597726, 0.0, 8.488237], [6.954256, -0.0, 13.237147], [7.25481, 1.487, 3.706289], [10.66867, 1.487, 8.449042], [14.241081, 1.487, 13.247872], [4.953422, -0.0, 0.025221], [8.393497, 0.0, 4.758273], [11.818399, 0.0, 9.525532], [18.130614, 1.487, 28.08866], [1.106197, 1.487, 4.720601], [4.524694, 1.487, 9.499561], [13.01334, 0.0, 4.733419], [16.420141, 0.0, 9.46776], [5.298869, -0.0, 14.197192], [5.585014, 1.487, 4.791733], [8.989134, 1.487, 9.526722], [12.519352, 1.487, 14.194323], [14.405517, 0.0, 1.897367], [3.34057, 0.0, 6.621856], [6.751824, -0.0, 11.36319], [7.337114, 1.487, 1.864925], [10.759379, 1.487, 6.604954], [14.206531, 1.487, 11.389539], [3.366693, 0.0, 2.945259], [6.768215, 0.0, 7.665307], [10.200709, 0.0, 12.419503], [10.855109, 1.487, 2.801948], [14.258208, 1.487, 7.514855], [3.022187, 1.487, 12.361975], [13.491941, -0.0, 15.18912], [16.879725, 0.0, 19.834438], [5.797705, -0.0, 24.439857], [6.234309, 1.487, 15.194386], [9.648698, 1.487, 19.834438], [13.05269, 1.487, 24.396096], [8.553968, -0.0, 15.201489], [11.967495, 0.0, 19.835588], [15.342335, 0.0, 24.462354], [15.828508, 1.487, 15.185761], [4.736468, 1.487, 19.835588], [8.102657, 1.487, 24.428855], [3.890577, -0.0, 15.40404], [7.285834, 0.0, 20.042435], [10.68611, 0.0, 24.67043], [11.119234, 1.487, 15.432883], [14.516861, 1.487, 20.042435], [17.896998, 1.487, 24.642731], [5.505613, -0.0, 17.664593], [8.902324, 0.0, 22.28563], [12.523462, 0.0, 26.80048], [12.743601, 1.487, 17.671408], [16.13335, 1.487, 22.28563], [19.509288, 1.487, 26.892883], [15.279768, -0.0, 17.872288], [18.682716, 0.0, 22.492477], [7.515595, -0.0, 27.178148], [8.046555, 1.487, 17.878142], [11.451689, 1.487, 22.492477], [14.966726, 1.487, 27.113243], [10.371068, -0.0, 17.877586], [13.770487, 0.0, 22.493627], [17.217914, 0.0, 27.105731], [17.605914, 1.487, 17.87611], [6.539459, 1.487, 22.493627], [9.748953, 1.487, 27.049073], [15.172862, -0.0, 14.22664], [4.087424, 0.0, 18.870067], [7.464007, -0.0, 23.461018], [7.905197, 1.487, 14.221028], [11.318451, 1.487, 18.870067], [14.706894, 1.487, 23.447006], [8.705329, -0.0, 18.835208], [12.100733, 0.0, 23.457998], [15.571304, 0.0, 28.095278], [15.931554, 1.487, 18.832245], [19.33176, 1.487, 23.457998], [8.13259, 1.487, 28.146235], [10.209554, -0.0, 15.99879], [13.618453, 0.0, 20.629387], [17.009016, 0.0, 25.248128], [17.466036, 1.487, 16.004702], [6.387425, 1.487, 20.629387], [9.749414, 1.487, 25.197506], [13.627744, -0.0, 17.05625], [17.031759, 0.0, 21.698677], [5.930877, -0.0, 26.302039], [6.40139, 1.487, 17.059745], [9.800732, 1.487, 21.698677], [13.391507, 1.487, 26.214866]]}}, "run_times": ["r²SCAN relaxation of a strained layer in the DFT code (20 atoms): 66 s on 16 vCPUs (Intel Xeon).", "r²SCAN bands and permittivity of a strained layer in the DFT code (20 atoms): 155 s on 16 vCPUs (Intel Xeon).", "r²SCAN, HSE06, dielectric-dependent hybrid and spin–orbit levels of a strained layer in the DFT code (20 atoms): 40 s on 16 vCPUs (AMD EPYC).", "r²SCAN relaxation of a strained layer in the DFT code (20 atoms): 27 s on 16 vCPUs (Intel Xeon).", "r²SCAN bands and permittivity of a strained layer in the DFT code (20 atoms): 112 s on 16 vCPUs (AMD EPYC).", "r²SCAN, HSE06, dielectric-dependent hybrid and spin–orbit levels of a strained layer in the DFT code (20 atoms): 102 s on 16 vCPUs (AMD EPYC).", "r²SCAN relaxation of the superlattice (120 atoms): 101 s on 16 vCPUs (Intel Xeon)."]}